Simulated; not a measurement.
{"material": "amorphous Ni₅₀B₄₀W₁₀", "nominal_atomic_percent": {"B": 40.0, "Ni": 50.0, "W": 10.0}, "how_its_cells_were_made": "The learned potential PET-MAD-S 1.6 cooled 6 melts of about 100 atoms (starting temperature 2900 to 3700 K) at 81 to 100 K/ps, with its pressure corrected to DFT's, to 45% of their starting temperature, and then to 300 K in a few ps. VASP, in r²SCAN at one k-point, without spin, then relaxed each glass's atoms and volume at 0 K. So fast a quench leaves more disorder than a real glass has, and the composition may really crystallise or unmix.", "cells": 6, "density": {"method": "The volume that VASP's r²SCAN gave after the learned potential's quench.", "known_error": "Against 31 measured amorphous metals it was 3% high on average, and its root-mean-square error in a change was 9%.", "g_per_cm3": 9.37}, "resistivity": {"method": "Calculated by the Kubo–Greenwood formula, in r²SCAN without spin, by our plane-wave PAW DFT code, at 500 eV on a shifted 3×3×3 mesh. The formula's delta function is broadened to a half-width of 0.1 eV at 1/e of its height. The cells' conductivities are averaged over the axes and then over the cells. The structure is VASP's relaxed one, with no thermal motion, so the temperature enters only by the Fermi function. Spin–orbit coupling, localisation beyond the cell, and a real sample's impurities, voids and surfaces are left out.", "known_error": "It narrowly missed our bar on 93 measured amorphous metals with under 40% of Mn, Fe and Co. It was about 10% low on average, and the root-mean-square error of the logarithm was 26% (32% among films), against 53% for one constant. By a split made afterwards, the 71 that are based on transition metals give 21% against 28%, with 83% of clearly different pairs in the right order, where our bar is 85%. All ten that measure over 300 µΩ cm came out at 0.4 to 0.7 of that. Only one of the 93 held nitrogen, and none was a boride or phosphide of an early transition metal.", "numerical_tests": "In tests on other cells, a 4×4×4 mesh moved seven resistivities by −2 to +7%. In PBEsol, 200 atoms moved three glasses' by about 1%, and raised a better conductor's by 19%. Our own sum on VASP's matrix elements agreed within 3% in three cells, in r²SCAN and PBEsol.", "cautions": ["Some of these results are doubtful; see the notes after them."], "at_300_k_microohm_cm": 182.0, "its_standard_error_over_the_cells": 3.0, "by_cell_microohm_cm": {"1": 193.0, "2": 182.0, "3": 181.0, "4": 185.0, "5": 181.0, "6": 169.0}, "at_other_broadenings_microohm_cm": {"0.05 eV": 196.0, "0.2 eV": 175.0, "0.4 eV": 170.0}, "notes_on_the_results": {"cautions": ["In cells 1 and 4, the program found no broadening at which the conductivity is level at 300 K.", "Among the checked alloys that were calculated at 100 to 200 µΩ cm, one constant did as well as this method (22%), so a small difference from another such alloy may not be real."]}}, "thermal_conductivity": {"method": "The electrons' part is from the same Kubo–Greenwood sums, in r²SCAN without spin, by our plane-wave PAW DFT code. The vibrations' part is by the harmonic theory of Allen and Feldman, in r²SCAN without spin, by our plane-wave PAW DFT code. That relaxed the atoms of cells 1 and 2 again, and found the force constants by perturbation theory, at 500 eV and Γ with the levels smeared by 0.2 eV. They were interpolated to 4×4×4 wavevectors, and the theory's delta function was given a standard deviation of 0.85 to 0.86 meV. The structure is frozen at every temperature. Anharmonicity and the long free paths of sound waves are left out.", "known_error": "It failed our check on 17 totals from laboratories, with a root-mean-square error of the logarithm of 44%, against 42% for a guess from one resistivity for all. Without one paper's three Fe–Sn films, whose values are indirect, those are 27 and 39%. By a split made afterwards, the seven non-magnetic ones, all bulk glasses of Zr or Pd, give 9 and 15%, but are too few to judge by. The electrons' part has the resistivity's error. In five non-magnetic glasses the vibrations' part was 0.4 to 0.8 of what the measured total leaves after the Wiedemann–Franz law. Only room temperature was compared.", "total_at_300_k_w_per_m_k": 4.73, "electrons_part_at_300_k_w_per_m_k": 4.04, "their_lorenz_number_v2_per_k2": 2.45e-08, "vibrations_part_at_300_k_w_per_m_k": 0.69, "total_by_temperature_w_per_m_k": {"100 K": 1.83, "150 K": 2.61, "200 K": 3.33, "250 K": 4.03, "300 K": 4.73, "400 K": 6.14, "500 K": 7.55, "600 K": 8.98}}, "thermopower": {"method": "The same Kubo–Greenwood sums, in r²SCAN without spin, by our plane-wave PAW DFT code.", "known_error": "It isn't converged in the mesh or the broadening, and halving or doubling that flipped its sign in about a third of 270 alloys. In three papers' nine glasses, eight of them based on Ca or Ga, its sign was right, and its root-mean-square error was 4 µV/K, against 6 for guessing zero. It didn't follow their changes with composition.", "at_300_k_microvolt_per_k": 1.9, "its_standard_error_over_the_cells": 2.0, "at_other_broadenings_microvolt_per_k": {"0.05 eV": 2.7, "0.2 eV": 1.0}}, "density_of_states": {"method": "Our sums over the same levels, in r²SCAN without spin, by our plane-wave PAW DFT code, each broadened by exp(−x²/s²) with s = 0.15 eV, and counting both spins.", "known_error": "It wasn't checked against measurements. A measured Sommerfeld coefficient is larger than the bare one, by the electrons' coupling to vibrations and spins.", "at_the_fermi_level_per_ev_and_atom": 0.46, "bare_sommerfeld_coefficient_mj_per_k2_and_mole_of_atoms": 1.1, "by_depth_below_the_fermi_level_per_ev_and_atom": {"0.5 eV": 0.7, "1 eV": 1.13, "1.5 eV": 1.4, "2 eV": 1.27, "2.5 eV": 1.17, "3 eV": 1.22, "3.5 eV": 1.15, "4 eV": 0.91, "4.5 eV": 0.79, "5 eV": 0.61, "5.5 eV": 0.45, "6 eV": 0.36, "6.5 eV": 0.3, "7 eV": 0.24, "7.5 eV": 0.21, "8 eV": 0.18}}, "thermodynamics": {"method": "Our harmonic sums over the modes of cells 1 and 2, in r²SCAN without spin, by our plane-wave PAW DFT code, at constant volume and with no part for electrons or spins.", "known_error": "They weren't checked against measurements. They leave out anharmonicity, expansion, the glass transition and the configurational entropy.", "heat_capacity_j_per_g_k": {"100 K": 0.178, "150 K": 0.258, "200 K": 0.314, "250 K": 0.354, "300 K": 0.382, "400 K": 0.417, "500 K": 0.437, "600 K": 0.448}, "vibrational_entropy_at_300_k_j_per_k_and_mole_of_atoms": 22.0, "zero_point_energy_mev_per_atom": 60.5}, "run_times": ["r²SCAN ground state and Kubo–Greenwood sums in our DFT code, 6 runs (100 atoms): 100 to 116 s each on 16 vCPUs (AMD EPYC).", "r²SCAN relaxation, perturbation theory and Allen–Feldman sums in our DFT code, 2 runs (100 atoms): 434 to 435 s each on 16 vCPUs (AMD EPYC)."]}